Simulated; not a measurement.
{"formula": "Cu2MnGeTe2S2", "space_group": "Fmm2", "property": "magnetocrystalline anisotropy and orbital moments", "method": {"name": "r²SCAN with spin–orbit coupling, in the projected form, by second variation", "program": "dft", "known_error": "On insulators with first-row d³ or high-spin d⁵ ions in our tests, it missed the measured anisotropy by up to 0.35 meV per magnetic atom. On eight of those in the DFT code, second variation missed by up to 0.13 meV, which was half of that crystal's measured value, and gave the wrong sign for one with a tiny anisotropy. r²SCAN has no unique form for spins that can tilt. On 60 random magnets with small cells, in the DFT code but with older PAW data and coarser k-meshes, the spin–orbit part in its multicollinear form, which we trust less, differed from the projected form's by a median of 21%, and had the other sign for 6. In the projected form, second variation came within 10% of self-consistent runs for 56 of the 58 of those that had both."}, "notes": ["In the calculated order, spins are opposed in half of the Mn–Mn pairs at 5.73 Å and in half at 6.91 Å. The real crystal's pattern can be another.", "The anisotropy is for 0 K, and includes the dipolar energy. We haven't tested the orbital moments against measurements.", "The remaining notes are on the crystal's structure and ground state.", "r²SCAN can choose the wrong magnetic order, or give one to a crystal that really has none."], "caution": "The crystal's structure or ground state is in some doubt; see the notes after the results.", "values": {"anisotropy_constant_MJ_per_m3": 0.015, "anisotropy_energy_meV_per_magnetic_atom": 0.018, "easy_axis": "[0 0.18 1]", "hard_axis": "[1 0.21 −0.02]", "direction_is_clear_of_the_known_error": false, "orbital_moments_μB": {"spins along [0 0.18 1]": {"Mn": 0.018}, "spins along [−0.22 1 −0.10]": {"Mn": 0.017}}}, "structure": {"cell": {"a": 8.095, "b": 8.122, "c": 11.183}, "sites": [["Cu", "8b", 0.25, 0.25, 0], ["Mn", "4a", 0, 0, 0.1909], ["Ge", "4a", 0, 0, 0.7198], ["Te", "8c", 0, 0.246, 0.3574], ["S", "8d", 0.2284, 0, 0.5955]], "relaxed_in": "r²SCAN", "starting_structure": "a calculated one from the Open Quantum Materials Database"}, "ground_state": {"method": "r²SCAN", "program": "dft", "energy_above_hull_meV_per_atom": 84, "magnetic_order": "antiferromagnetic"}, "notes_on_the_results": {"notes": ["Spin–orbit coupling is added to the collinear state by second variation. In r²SCAN the spin moments within atomic spheres are Mn ±4.17 μB. Without spin–orbit coupling, and on a rough k-mesh, the gap is about 0.5 eV.", "The easiest direction comes out as [0 0.18 1]. Spins along [−0.22 1 −0.10] cost 0.018 meV per magnetic atom more, and along [1 0.21 −0.02], the hardest, 0.485. The barrier between the first two is K = 0.015 MJ/m³, to within about 0.003 from the k-points and their smearing. K is less than semilocal functionals usually miss by in an insulator, so which direction is easier isn't settled. The order has less symmetry than the crystal, and this is for the domain whose spins are reversed by the shortest step along [110] and kept by that along [1 −1 0].", "In meV per magnetic atom, the energy along [−0.22 1 −0.10] less that along [0 0.18 1] is made of +0.0245 from spin–orbit coupling in second variation and −0.0070 from the dipolar fields between the atoms (without a sample's shape). Half the change in each element's spin–orbit energy is Cu −0.0026, Mn +0.0362, Ge −0.0017, Te −0.0156, S +0.0028. That splits what two elements cause together equally between them, and would add up to the first part if second order were exact.", "Orbital moments are means over a site's atoms, projected on orthogonalised (Löwdin) atomic orbitals, in second variation, and positive where parallel to the atom's spin.", "The dipolar part is summed over the spin density of the run without spin–orbit coupling. It leaves out each atom's field on itself, taking an atom to be all the points that lie nearest to it. With touching spheres as the atoms, it would be −0.0082 meV per magnetic atom, in place of −0.0070.", "In its projected form, r²SCAN sees the spin density only along the direction that is being tested, so a tilt of the spins away from that direction has no exchange field.", "The finest k-mesh has 480 points, with a smearing of 0.05 eV. The directions are compared by their free energies at that smearing. The PAW data and the cutoff, of 528 eV, are the defaults of the DFT code.", "The remaining notes are on the crystal's structure and ground state.", "Without a U, the gap in r²SCAN of a compound with moments on an open d shell can be several times too narrow."]}, "run_times": {"this_property": ["r²SCAN single point (16 atoms, 60 k-points, spin-polarised): 36 s on 8 vCPUs (Intel Xeon).", "NumPy and SciPy, dipolar sum over the spin density: 7 s on 8 vCPUs (Intel Xeon).", "r²SCAN single point with force-theorem magnetic anisotropy, continued from the converged state (16 atoms, 60 k-points, 480-point k-mesh for the non-self-consistent bands, spin-polarised): 8.7 min on 8 vCPUs (Intel Xeon).", "Together these used 76 vCPU-minutes."]}}